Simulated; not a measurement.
{"formula": "FrNa2SbS4", "space_group": "I-42m", "property": "Mössbauer parameters", "of": {"nucleus": "121Sb"}, "method": {"name": "r²SCAN+rVV10", "program": "dft", "known_error": "In our tests its isomer shifts missed 16 measured ones by 0.5 mm/s on average, and its quadrupole couplings missed 83 measured ones of various elements, three of them Sb's, by 10% in the median."}, "notes": ["The parameters are for atoms at rest. Velocities are for the γ ray of 37.13 keV. The coupling is eQVzz, for the ground level's tabulated quadrupole moment Q of −543 mb (Stone, IAEA, INDC(NDS)-0833, 2021).", "The isomer shift is against InSb, from the density at the nucleus by a straight line that is fitted to the measured shifts of 16 sites. In our tests that line put InSb itself at +0.47 mm/s, and not at zero. How well it ranks similar crystals hasn't been tested.", "Spin–orbit coupling is left out, which can move the gradients at and beside Sb. In our tests it moved some heavy elements' by next to nothing, and Bi's in Bi₂Se₃ by over half.", "The remaining notes are on the crystal's structure and ground state.", "Nearly all the compounds of Fr from which the hull is built are copies of like elements' compounds, so a missing competing phase is likelier than usual.", "The gap in r²SCAN+rVV10 is typically 20 to 30% too narrow, by our tests."], "values": {"sites": {"Sb": {"isomer_shift_mm_per_s": 2.89, "quadrupole_coupling_mm_per_s": 0.18, "Vzz_1e21_V_per_m2": -0.41, "asymmetry": 0, "Vzz_axis": "along c"}}}, "structure": {"cell": {"a": 7.339, "c": 8.926}, "sites": [["Fr", "2a", 0, 0, 0], ["Na", "4d", 0, 0.5, 0.25], ["Sb", "2b", 0, 0, 0.5], ["S", "8i", 0.1858, 0.1858, 0.3511]], "relaxed_in": "r²SCAN+rVV10", "starting_structure": "a guess, made by putting other elements into another crystal's structure, with its cell estimated from like compounds, by learned potentials and a fit to DFT's volumes"}, "ground_state": {"method": "r²SCAN+rVV10", "program": "dft", "energy_above_hull_meV_per_atom": 12, "magnetic_order": "none"}, "notes_on_the_results": {"notes": ["By Löwdin's projections, Sb's valence shell holds 1.32 s and 2.47 p electrons, of which the p orbital along the axis of Vzz holds 0.83 electrons, and the two across it 0.82 each on average. These counts move charge from anions to cations, so they compare only between sites with like neighbours, and to about 0.03 electron. In our tests an imbalance of under 0.2 electron followed the gradient poorly. In a few test crystals an s electron was worth about −19 mm/s of shift, and a p electron +1."]}, "run_times": {"this_property": ["r²SCAN+rVV10 single point with electric field gradients (8 atoms, 192 k-points): 13 s on 4 vCPUs (AMD EPYC).", "r²SCAN+rVV10 single point (8 atoms, 192 k-points): 15 s on 4 vCPUs (AMD EPYC).", "Together these used 1.9 vCPU-minutes."]}}